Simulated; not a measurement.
{"formula": "BaCaMgSb2", "space_group": "Cmc2_1", "property": "second-order optical susceptibility", "method": {"name": "r²SCAN perturbation theory to third order, for the electrons at low frequency with the ions held, on the structure from r²SCAN+rVV10", "program": "The DFT code, with our own scripts for the figures over directions", "known_error": "In our tests on CdTe, ZnGeP₂, GaAs and ZnO, whose gaps in r²SCAN are under 1.5 eV, the largest entries were 1.2, 1.2, 1.35 and 3.2 times those measured with infrared light (ZnO's by Zu et al., arXiv:2304.14532), and a smaller entry was far rougher."}, "notes": ["The response has local fields but no excitons, and keeps r²SCAN's own gap, which is about 0.6 eV on its k-mesh, though a mesh can miss the band edges.", "d is half of χ⁽²⁾, in Voigt's notation with x, y and z along a, b and c. Symmetry, and Kleinman's at low frequency, gives the entries that aren't listed, and all change sign in the inverted crystal.", "A powder's d is Kurtz and Perry's root mean square over orientations, which ignores phase matching. The largest d is a size, without its sign.", "The values leave out spin–orbit coupling.", "The remaining notes are on the crystal's structure and ground state.", "Without spin–orbit coupling, a narrow gap in r²SCAN+rVV10 of a compound of Sb, Te, Hg or Tl can be too wide as well as too narrow."], "values": {"powder_d_pm_per_V": 18.3, "largest_d_with_pump_and_harmonic_polarised_alike_pm_per_V": 32.5, "light_polarised_for_that_d": "along c", "d_pm_per_V": {"d33": -32.5, "d31": -12.7, "d32": -3.77}, "refractive_indices_for_light_polarised": {"along a": 3.04, "along b": 3.032, "along c": 2.995}, "miller_ratio_pm_per_V": 0.034}, "structure": {"cell": {"a": 4.768, "b": 18.712, "c": 7.408}, "sites": [["Ba", "4a", 0, 0.1978, 0], ["Ca", "4a", 0, 0.0208, 0.2875], ["Mg", "4a", 0, 0.4068, 0.117], ["Sb", "4a", 0, 0.1643, 0.5167], ["Sb", "4a", 0, 0.4425, 0.5036]], "relaxed_in": "r²SCAN+rVV10", "starting_structure": "a guess, made by putting other elements into another crystal's structure, and relaxing or resizing it with learned potentials"}, "ground_state": {"method": "r²SCAN+rVV10", "program": "dft", "energy_above_hull_meV_per_atom": 0, "magnetic_order": "none"}, "notes_on_the_results": {"notes": ["Miller's ratio is the powder's d over the cube of the mean linear susceptibility. The run bounds its own numerical error at 0.04 pm/V in an entry of d."]}, "run_times": {"this_property": ["r²SCAN DFPT Raman tensors and χ⁽²⁾ with their ground state (10 atoms, 75 k-points, 700-point k-mesh for the density and further k-points of its own for the field's response): 10 min on 16 vCPUs (Intel Xeon)."]}}